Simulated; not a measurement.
{"formula": "La2NiIr4Si3", "space_group": "P-4m2", "property": "Mössbauer parameters", "of": {"nucleus": "193Ir"}, "method": {"name": "r²SCAN", "program": "dft", "known_error": "These runs use the DFT code's usual PAW data, as the ground state did."}, "notes": ["The hyperfine field rests on the calculated magnetic order, leaves out its orbital and dipolar parts, which can be as large, and isn't given as a value. It has hardly been tested at this nucleus, and may be several times off.", "Spin–orbit coupling is left out, which can move the gradients at and beside Ir. In our tests it moved some heavy elements' by next to nothing, and Bi's in Bi₂Se₃ by over half.", "The gradients are those of the magnetic state, whose order, uneven filling of the orbitals or slight distortion can give a site a gradient or an asymmetry that the structure's symmetry forbids.", "Where the asymmetry is near 1, the signs and Vzz's axis say little.", "The remaining notes are on the crystal's structure and ground state.", "r²SCAN can give a metal moments that are too large, or that the real one lacks, and can choose the wrong order."], "caution": "The crystal's structure or ground state is in some doubt; see the notes after the results.", "structure": {"cell": {"a": 4.166, "c": 10.058}, "sites": [["La", "2g", 0, 0.5, 0.2428], ["Ni", "1a", 0, 0, 0], ["Ir", "1c", 0.5, 0.5, 0.5], ["Ir", "1d", 0, 0, 0.5], ["Ir", "2g", 0, 0.5, 0.869], ["Si", "1b", 0.5, 0.5, 0], ["Si", "2g", 0, 0.5, 0.6257]], "relaxed_in": "r²SCAN", "starting_structure": "a calculated one from the Alexandria database"}, "values": {"sites": {"Ir1": {"isomer_shift_mm_per_s": 0.08, "quadrupole_splitting_mm_per_s": 1.58, "Vzz_1e21_V_per_m2": 10.3, "asymmetry": 0, "Vzz_axis": "along c", "contact_hyperfine_field_T": null}, "Ir2": {"isomer_shift_mm_per_s": 0.01, "quadrupole_splitting_mm_per_s": 1.83, "Vzz_1e21_V_per_m2": 11.8, "asymmetry": 0, "Vzz_axis": "along c", "contact_hyperfine_field_T": null}, "Ir3": {"isomer_shift_mm_per_s": 1.31, "quadrupole_splitting_mm_per_s": 3.07, "Vzz_1e21_V_per_m2": 17.4, "asymmetry": 0.96, "Vzz_axis": "at right angles to c", "contact_hyperfine_field_T": null}}, "mean_isomer_shift_mm_per_s": 0.68}, "ground_state": {"method": "r²SCAN", "program": "dft", "energy_above_hull_meV_per_atom": 54, "magnetic_order": "antiferromagnetic", "kind_of_order_is_decided_in_this_method": false}, "notes_on_the_results": {"notes": ["The parameters are for atoms at rest. Velocities are for the γ ray of 73 keV. The splitting has the sign of eQVzz, for the ground level's tabulated quadrupole moment Q of +751 mb (Stone, IAEA, INDC(NDS)-0833, 2021). A site's number counts its element's sites in the structure's order.", "At Ir1 the calculation gives a contact hyperfine field of zero.", "At Ir2 the calculation gives a contact hyperfine field of zero.", "At Ir3 the calculation gives a contact hyperfine field of size 15.3 T.", "By Löwdin's projections in the DFT code, Ir1's d orbitals hold 8.07 electrons, and dxy + dx²−y² − (dxz + dyz)/2 − dz² is −0.19, with z along the axis of Vzz; Ir2's d orbitals hold 8.08 electrons, and dxy + dx²−y² − (dxz + dyz)/2 − dz² is −0.22, with z along the axis of Vzz; Ir3's d orbitals hold 8.13 electrons, and dxy + dx²−y² − (dxz + dyz)/2 − dz² is −0.07, with z along the axis of Vzz. These counts move charge from anions to cations, so they compare only between sites with like neighbours, and to about 0.03 electron. A positive imbalance makes Vzz more positive, but uneven p orbitals, which aren't counted, often outweigh it.", "The isomer shift is against Ir metal, from the density at the nucleus by a straight line that is fitted to the measured shifts of 7 sites. So few sites make the known error itself unsure, and five of them are complex ions, which we calculated in salts of our own choice.", "The remaining notes are on the crystal's structure and ground state.", "The magnetic order is undecided, since the lowest states are too close to rank with confidence."]}, "run_times": {"this_property": ["r²SCAN single point with electric field gradients (20 atoms, 576 k-points, spin-polarised): 5.5 min on 16 vCPUs (Intel Xeon).", "r²SCAN single point with electric field gradients on a coarser k-mesh as a check (20 atoms, 288 k-points, spin-polarised): 15 min on 4 vCPUs (Intel Xeon).", "r²SCAN single point (20 atoms, 288 k-points, spin-polarised): 64 s on 16 vCPUs (AMD EPYC).", "Together these used 2.7 vCPU-hours."]}}